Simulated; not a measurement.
{"formula": "LaAu3Sn", "space_group": "Cmcm", "property": "Mössbauer parameters", "of": {"nucleus": "197Au"}, "method": {"name": "r²SCAN", "program": "dft", "known_error": "Those of linear gold(I) were 11 to 38% too small, and those of square-planar gold(III) up to 1.9 mm/s off, most of all where the measured one is near zero."}, "notes": ["Spin–orbit coupling is left out, which can move the gradients at and beside Au and Sn. In our tests it moved some heavy elements' by next to nothing, and Bi's in Bi₂Se₃ by over half.", "Where the asymmetry is near 1, the signs and Vzz's axis say little.", "The line was fitted to shifts from −1.47 to +2.45 mm/s, so one outside that range may be further off."], "values": {"sites": {"Au1": {"isomer_shift_mm_per_s": null, "quadrupole_splitting_mm_per_s": 2.86, "Vzz_1e21_V_per_m2": 23.6, "asymmetry": 0.95, "Vzz_axis": "along a"}, "Au2": {"isomer_shift_mm_per_s": null, "quadrupole_splitting_mm_per_s": 4.62, "Vzz_1e21_V_per_m2": 40.8, "asymmetry": 0.64, "Vzz_axis": "along a"}, "Au3": {"isomer_shift_mm_per_s": null, "quadrupole_splitting_mm_per_s": 2.11, "Vzz_1e21_V_per_m2": 19.7, "asymmetry": 0.23, "Vzz_axis": "along a"}}}, "structure": {"cell": {"a": 3.837, "b": 27.299, "c": 4.475}, "sites": [["La", "4c", 0, 0.0792, 0.25], ["Au", "4c", 0, 0.3718, 0.25], ["Au", "4c", 0, 0.4715, 0.25], ["Au", "4c", 0, 0.6927, 0.25], ["Sn", "4c", 0, 0.7941, 0.25]], "relaxed_in": "r²SCAN", "starting_structure": "a calculated one from the Alexandria database"}, "ground_state": {"method": "r²SCAN", "program": "dft", "energy_above_hull_meV_per_atom": 71, "magnetic_order": "none"}, "notes_on_the_results": {"notes": ["The parameters are for atoms at rest. Velocities are for the γ ray of 77.3 keV. The splitting has the sign of eQVzz, for the ground level's tabulated quadrupole moment Q of +547 mb (Stone, IAEA, INDC(NDS)-0833, 2021). A site's number counts its element's sites in the structure's order.", "At Au1 the isomer shift comes out as +4.52 mm/s.", "At Au2 the isomer shift comes out as +4.76 mm/s.", "At Au3 the isomer shift comes out as +3.30 mm/s.", "By Löwdin's projections in the DFT code, Au1's d orbitals hold 9.62 electrons, and dxy + dx²−y² − (dxz + dyz)/2 − dz² is 0.00, with z along the axis of Vzz; Au2's d orbitals hold 9.65 electrons, and dxy + dx²−y² − (dxz + dyz)/2 − dz² is −0.02, with z along the axis of Vzz; Au3's d orbitals hold 9.66 electrons, and dxy + dx²−y² − (dxz + dyz)/2 − dz² is −0.02, with z along the axis of Vzz. These counts move charge from anions to cations, so they compare only between sites with like neighbours, and to about 0.03 electron. A positive imbalance makes Vzz more positive, but uneven p orbitals, which aren't counted, often outweigh it.", "The isomer shift is against a source in Pt, from the density at the nucleus by a straight line that is fitted to the measured shifts of 12 sites. It misses those by nearly a fifth of their range, so the shift isn't given as a value."]}, "run_times": {"this_property": ["r²SCAN single point with electric field gradients (10 atoms, 2,250 k-points): 46 s on 16 vCPUs (Intel Xeon).", "r²SCAN single point with electric field gradients on a coarser k-mesh as a check (10 atoms, 880 k-points): 2.4 min on 4 vCPUs (Intel Xeon).", "r²SCAN single point (10 atoms, 495 k-points): 22 s on 16 vCPUs (Intel Xeon).", "Together these used 28 vCPU-minutes."]}}